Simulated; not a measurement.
{"formula": "SrSn2GeBr8", "space_group": "P2/m", "property": "refractive index and optical absorption", "method": {"name": "r²SCAN+rVV10 by independent particles, moved to HSE06's gap, without excitons, local fields, phonons or spin–orbit coupling", "program": "dft", "known_error": "In our tests on 54 crystals with direct gaps over 1.2 eV, it missed the refractive index measured below the gap by 3% on average, while Abbe numbers were about a quarter too high, and absorption near the edge was often only half the measured."}, "notes": ["The onsets share the error of HSE06's gap. In our tests on 31 oxides and halides of Zn, Cd, Ga, In, Ge, Sn or Sb, HSE06's gap was nearly always narrower than the measured one, by 0.55 eV on average.", "Coordinates of k are in the reciprocal axes of the conventional cell.", "The remaining notes are on the crystal's structure and ground state.", "The gap of a halide in r²SCAN+rVV10 is typically 25 to 35% too narrow, by our tests."], "caution": "Some of these results are doubtful; see the notes after them.", "values": {"refractive_index_at_long_wavelengths": 2.25, "electronic_permittivity": 5.05, "refractive_index_at_589_nm": 2.43, "refractive_index_at_589_nm_by_polarisation": {"along b": 2.36, "at 42° from a": 2.46, "at 42° from c": 2.46}, "birefringence_at_long_wavelengths": 0.044, "birefringence_at_589_nm": 0.1, "abbe_number": null, "onset_of_direct_absorption_at_1_per_μm_eV": 2.95, "onset_above_band_gap_eV": 0.48, "onset_of_direct_absorption_at_10_per_μm_eV": 3.03, "direct_absorption_at_589_nm_per_μm": 0, "efficiency_of_an_ideal_solar_cell_0.5_μm_thick_by_direct_absorption_percent": 4.2}, "structure": {"cell": {"a": 6.656, "b": 8.673, "c": 7.002, "beta": 90.33}, "sites": [["Sr", "1a", 0, 0, 0], ["Sn", "2l", 0.5, 0.2596, 0.5], ["Ge", "1b", 0, 0.5, 0], ["Br", "2m", 0.2526, 0, 0.6421], ["Br", "2n", 0.2351, 0.5, 0.6673], ["Br", "4o", 0.2474, 0.2683, 0.1495]], "relaxed_in": "r²SCAN+rVV10", "starting_structure": "a calculated one from the Alexandria database"}, "ground_state": {"method": "r²SCAN+rVV10", "program": "dft", "energy_above_hull_meV_per_atom": 57, "magnetic_order": "none"}, "notes_on_the_results": {"notes": ["Every transition is moved up by 0.42 eV, which makes the least direct gap 2.95 eV, as in HSE06. The band gap in HSE06 is 2.47 eV, and without phonons nothing is absorbed between the two.", "The transition across r²SCAN+rVV10's least direct gap, at a point near k = (0.1, 0.48, −0.15), is allowed: its Kane energy 2|p|²/m is 1.46 eV, as a mean over polarisations.", "Some polarisation reaches 1 per μm at 2.95 eV, and at 3.07 eV all of them do, a spread of 0.12 eV. The first polarisation lies at 25° from a and the last along b, 90° apart.", "Up to 10 eV, the mean ε₂, smoothed by 0.1 eV, has peaks of 4.5 at 3.5 eV and 9.3 at 5.3 eV.", "The mean index rises by 0.1877 from 656 to 486 nm, for an Abbe number of 7.6, which doesn't count, since with phonons the crystal would absorb some of that light across its indirect gap.", "Sunlight (AM1.5G) offers 6.6 mA/cm² above the band gap of 2.47 eV, of which a film 500 nm thick on a mirror, with no reflection at its front, absorbs 2.1 by direct transitions. With only the radiative loss of a perfect absorber with that gap, a film's efficiency would be 4.2%. With so indirect a gap a real film also absorbs with a phonon's help, as silicon does, and could be far more efficient.", "Spin–orbit coupling, which is left out, narrows the least direct gap by 0.06 eV, and may move the onsets by as much."]}, "run_times": {"this_property": ["HSE06 single point with band energies (12 atoms, 36 k-points, bands at 10 k-points): 33 s on 16 vCPUs (Intel Xeon).", "r²SCAN+rVV10 single point with independent-particle optics (12 atoms, 48 k-points, 24-point k-mesh for the optics, 129 bands, k·p interpolation between the k-points): 87 s on 4 vCPUs (Intel Xeon).", "r²SCAN+rVV10 single point with independent-particle optics (12 atoms, 48 k-points, 1 k-point for the optics, 34 empty bands): 62 s on 4 vCPUs (Intel Xeon).", "Together these used 19 vCPU-minutes."]}}